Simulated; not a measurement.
{"formula": "NaScW2O8", "space_group": "P2/c", "property": "effective masses", "method": {"name": "r²SCAN without spin–orbit coupling or phonons, as the bare bands' conductivity masses, averaged over each edge's carriers at 300 K", "program": "The DFT code and BoltzTraP2 26.3.1"}, "notes": ["A carrier's mass is the harmonic mean over directions.", "The distance to the next band is the least at one k-point, among the states within 0.1 eV of the edge.", "Values are capped at 50 mₑ. A heavier mass is only rough, and the interpolation's noise can make it far too light.", "Coordinates of k are in the reciprocal axes of the conventional cell.", "The remaining notes are on the crystal's structure and ground state.", "In a wide-gap oxide of Ti, V, Nb, Ta, Mo or W, the gap in r²SCAN is typically 0 to 15% below the measured edge of absorption, by our tests."], "caution": "Some of these results are doubtful; see the notes after them.", "structure": {"cell": {"a": 10.032, "b": 5.785, "c": 5.015, "beta": 91}, "sites": [["Na", "2e", 0, 0.1875, 0.25], ["Sc", "2f", 0.5, 0.1829, 0.25], ["W", "4g", 0.2569, 0.3186, 0.75], ["O", "4g", 0.1422, 0.125, 0.62], ["O", "4g", 0.1666, 0.4077, 0.0553], ["O", "4g", 0.3692, 0.3862, 0.4457], ["O", "4g", 0.3855, 0.1244, 0.9009]], "relaxed_in": "r²SCAN", "starting_structure": "a calculated one from the Materials Project"}, "values": {"electron_mass_mₑ": 3.6, "electron_masses_by_direction_mₑ": {"along c": 1.6, "along b": 4.9, "along a": "over 50"}, "electron_density_of_states_mass_mₑ": 4.6, "effective_density_of_conduction_states_at_300_K_per_cm3": 2.5e+20, "conduction_bottom_at": "Γ", "distance_to_the_next_conduction_band_eV": 0.15, "hole_mass_mₑ": 4.5, "hole_masses_by_direction_mₑ": {"along c": 2.0, "along b": 7.0, "along a": 31}, "hole_density_of_states_mass_mₑ": 7.6, "effective_density_of_valence_states_at_300_K_per_cm3": 5.2e+20, "valence_top_at": "near k = (0.2, 0, −0.33)", "distance_to_the_next_valence_band_eV": 0.0}, "ground_state": {"method": "r²SCAN", "program": "dft", "energy_above_hull_meV_per_atom": 7, "magnetic_order": "none"}, "notes_on_the_results": {"notes": ["Electrons, whose edge lies at Γ: 1.60 mₑ along c, 4.89 along b and 600 along a, with a harmonic mean of 3.60. Their density-of-states mass, with all bands and valleys, is 4.62 mₑ. At the edge's own wavevector, the next band lies 0.41 eV higher. Among the states within 0.1 eV of the edge, that vertical distance falls to about 0.15 eV.", "The remaining notes are on the crystal's structure and ground state.", "The crystal lies 7 meV per atom above another structure of this formula, one built by analogy with a form of LiScW₂O₈, in space group C2/c."], "on_the_method": {"known_error": "We have no test on bands as narrow as its electrons' and holes', whose masses depend strongly on the functional, and whose real carriers often hop as small polarons."}}, "run_times": {"this_property": ["r²SCAN single point with band energies, 6 runs (24 atoms, 36 k-points): from 10 s (bands at 80 k-points) to 38 s (bands at 320 k-points) on 16 vCPUs (Intel Xeon), summing to 2.1 min.", "r²SCAN single point with band energies (24 atoms, 36 k-points, bands at 1 k-point): 18 s on 4 vCPUs (Intel Xeon).", "BoltzTraP2, band interpolation and Boltzmann transport (24 atoms, 11 bands, 648 irreducible k-points): 26 s on 4 vCPUs (Intel Xeon).", "Together these used 37 vCPU-minutes."]}}